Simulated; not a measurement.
{"formula": "ZnNiF6", "space_group": "R-3", "property": "dielectric response", "method": {"name": "r²SCAN+U (U = 2.4 eV on Ni) perturbation theory, at 0 K", "program": "dft", "known_error": "In our tests against measurements, in r²SCAN without a U, electronic permittivities under 5, in transition metals' compounds, were typically 10% off (4 crystals), and static ones under 20 were 4% off (85, mostly measured at room temperature)."}, "notes": ["The indices and the reflectance, at normal incidence, hold well below the gap and above the vibrations, and the polarisability is by Clausius and Mossotti's relation. A single permittivity is a mean over directions, and the single index and the reflectance follow from the mean electronic permittivity. The principal indices are listed lowest first, and the birefringence is their spread.", "Tensors have x along a and y in the plane of a and b, and a Born tensor is that of the atom at its site's listed position, with a row for each direction of the field.", "The listed frequencies are harmonic, at Γ and transverse, with each degenerate set given once. Stability away from Γ wasn't calculated.", "The remaining notes are on the crystal's structure and ground state.", "In a compound of low-spin Fe, Co or Ni without moments, the gap in r²SCAN+U can be too wide as well as too narrow."], "structure": {"cell": {"a": 4.839, "c": 13.084}, "sites": [["Zn", "3a", 0, 0, 0], ["Ni", "3b", 0, 0, 0.5], ["F", "18f", 0.0175, 0.3087, 0.5788]], "relaxed_in": "r²SCAN+U (U = 2.4 eV on Ni)", "starting_structure": "a calculated one from the Materials Project"}, "values": {"static_permittivity": 6.99, "electronic_permittivity": 4.06, "ionic_permittivity": 2.93, "refractive_index": 2.01, "principal_refractive_indices": [1.988, 1.988, 2.067], "birefringence": 0.079, "reflectance_below_the_gap": 0.113, "electronic_polarisability_Å3_per_formula_unit": 10.7, "static_permittivity_tensor": [[6.62, 0, 0], [0, 6.62, 0], [0, 0, 7.73]], "electronic_permittivity_tensor": [[3.95, 0, 0], [0, 3.95, 0], [0, 0, 4.27]], "born_charges_e": [{"site": "Zn", "mean": 2.78, "tensor": [[2.68, -0.29, 0], [0.29, 2.68, 0], [0, 0, 2.98]]}, {"site": "Ni", "mean": 2.68, "tensor": [[2.66, 0.73, 0], [-0.73, 2.66, 0], [0, 0, 2.71]]}, {"site": "F", "mean": -0.91, "tensor": [[-0.49, 0.16, 0.11], [0.3, -1.29, -0.75], [0.27, -0.74, -0.95]]}], "infrared_active_frequencies_cm-1": [181, 188, 249, 313, 361, 395, 624, 627], "permittivity_that_each_adds": [0.82, 1.09, 0.16, 0.03, 0.04, 0.06, 0.47, 0.26], "other_optical_frequencies_cm-1": [148, 216, 309, 323, 522, 593], "highest_polar_longitudinal_frequency_cm-1": 685}, "ground_state": {"method": "r²SCAN+U", "program": "dft", "energy_above_hull_meV_per_atom": 0, "magnetic_order": "none"}, "notes_on_the_results": {"notes": ["Of the 2.93 that the ions add to the mean permittivity, 1.09 comes from the vibration at 188 cm⁻¹ (kinetic energy 54% Zn and 40% F), 0.82 from that at 181 cm⁻¹ (56% Zn and 41% F) and 0.47 from that at 624 cm⁻¹ (60% F and 40% Ni). The polar vibrations' mean frequency, weighted by what each adds and taken over inverse squares, is 219 cm⁻¹.", "The lowest optical vibration's kinetic energy is 100% F, and the highest one's 57% F and 43% Ni.", "The structure's symmetry forbids piezoelectricity."]}, "run_times": {"this_property": ["r²SCAN+U DFPT Γ-point phonons, permittivity and Born charges with their ground state (8 atoms, 196 k-points, further k-points of its own for the field's response): 22 s on 16 vCPUs (AMD EPYC)."]}}